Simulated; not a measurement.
{"formula": "Zr3O", "space_group": "R-3c", "property": "optical response and colour of a metal", "method": {"name": "r²SCAN", "program": "dft", "known_error": "In our tests on 21 metals, its reflectance near 633 nm missed the measured one by 4 percentage points in the median, but by 19 to 28 in copper, TiN and AuAl₂, and in an earlier test by 38 in VN."}, "notes": ["The spectrum is that of independent particles, without local fields or spin–orbit coupling. The free electrons' damping isn't calculated, but taken as 0.1 eV. The transitions between bands are smeared by 0.1 eV, and their lifetimes, which would smooth peaks and dips, are left out.", "A reflectance is a flat surface's at normal incidence, and the colour is that of its mirror reflection in daylight. They and ε are means over polarisations. The film is free-standing and has that mean ε, and the sunlight is AM1.5G. The sphere is far smaller than the wavelength, and a value for a range is a mean over photon energy.", "The lowest plasmon is taken as the first energy at which ε₁ rises through zero with an ε₂ under 2, or under 5 if that zero is sharp. The strongest peak of energy loss can lie far higher. Over 8 eV ε₁ often grazes zero, so the plasmon can be many eV wide, and another zero could have counted. Its energy hasn't been tested against measurement."], "structure": {"cell": {"a": 5.656, "c": 15.581}, "sites": [["Zr", "18e", 0.3419, 0, 0.25], ["O", "6b", 0, 0, 0]], "relaxed_in": "r²SCAN", "starting_structure": "a measured one from the Crystallography Open Database"}, "values": {"unscreened_plasma_energy_of_free_electrons_eV": 2.13, "least_unscreened_plasma_energy_over_polarisations_eV": 1.77, "polarisation_of_plasmon_and_onset": "along c", "lowest_plasmon_eV": 14.58, "interband_onset_eV": null, "reflectance_percent": {"450 nm": 50, "550 nm": 53, "633 nm": 54, "650 nm": 53}, "permittivity_at_633_nm": {"ε1": 3.8, "ε2": 22}, "interband_ε2": {"0.5 eV": 39, "0.75 eV": 41, "1 eV": 37, "1.25 eV": 31, "1.5 eV": 26, "2 eV": 22, "3 eV": 17, "5 eV": 8.2}, "colour_CIELAB": {"L*": 78, "a*": 0, "b*": 3, "C*": 3}, "sunlight_absorbed_by_an_opaque_piece_percent": 45, "daylight_through_a_10_nm_film_percent": 22, "width_of_hyperbolic_range_eV": 0.0, "absorption_of_a_small_sphere_in_water_um2_per_um3": {"400 to 700 nm": 13, "700 to 1350 nm": 4.4}, "mean_interband_ε2_from_800_to_2500_nm": 35}, "ground_state": {"method": "r²SCAN", "program": "dft", "energy_above_hull_meV_per_atom": 0, "magnetic_order": "none"}, "notes_on_the_results": {"notes": ["The free electrons' plasma energy is 2.13 eV (1.8 across c and 2.7 along c). The plasmon is given for light polarised along c, where the crystal conducts best. That polarisation's ε₁ first rises through zero at 0.31 eV, but with an ε₂ of 81 that is too damped to count as a plasmon. The lowest zero that is sharp, or has little loss, is the plasmon at 14.58 eV.", "For light polarised along c, the ε₂ of the transitions between bands is already over 1 at 0.3 eV, the lowest energy that is looked at, so no onset is given. A clear window, in which it stays under 1 just above the plasmon, is looked for only where the plasmon lies under 5 eV.", "At 633 nm, by axis, ε is 7.6 + 21i across c and −4.0 + 25i along c. Depending on the polarisation, it reflects 50% across c and 60% along c, a contrast of 10 points.", "The absorption of a small sphere of it in water has no strong, clear peak between 0.5 and 5 eV, but rises to 61 μm² per μm³ by 5 eV. The sphere's plasmon needs ε₁ near −3.5 and a small ε₂.", "From 1.71 eV to 2.74 eV, ε₁ is negative for one polarisation and positive for another, and that is the widest of several such stretches. But to count as hyperbolic it has to be larger in size than ε₂ in both, and no such range is 0.05 eV wide. Within that stretch it comes nearest at 2.20 eV, where ε is 7.1 + 21i across c and −7.2 + 17i along c."]}, "run_times": {"this_property": ["r²SCAN single point with independent-particle optics (8 atoms, 432 k-points, 73 empty bands): 11 min on 4 vCPUs (Intel Xeon)."]}}